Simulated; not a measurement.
{"formula": "Ni3SnTe5", "space_group": "P2/m", "property": "relaxed structure and formation energy", "method": {"name": "r²SCAN", "program": "dft", "known_error": "On magnetic metals in our tests, it missed measured formation enthalpies by 0.08 eV per atom and volumes by 2% on average. Its competing phases and elements may have used any of our builds. Put on one zero, their energies agreed within 0.13 meV per atom in nine of ten, but about one magnetic run in fifty ended in another state."}, "notes": ["A learned potential took the relaxation's first steps, and DFT finished it. No distortion of lower symmetry was looked for, except any that an order of spins or orbitals brings, so the crystal may be unstable against one.", "The values with spin–orbit coupling rest on a further run, with no atom moved and the spins started along c. All the others leave it out.", "The hull is built from a list of measured and predicted phases of these elements, in the same method. Most of those were relaxed by a learned potential and then loosely by DFT, which in a few left the potential's cell as it was.", "In our tests the cohesive energies of 22 transition metals missed by 0.4 eV per atom on average, and a compound carries its elements' errors in proportion.", "The states at the Fermi level are averaged over about 0.1 eV.", "A label such as Ni1 counts that element's sites, in the structure's order.", "The formation energy is relative to ferromagnetic fcc Ni, grey Sn and trigonal Te.", "Our list of phases has no other structure of this formula, so none was compared."], "caution": "Some of these results are doubtful; see the notes after them.", "values": {"formation_energy_eV_per_atom": -0.188, "energy_above_hull_meV_per_atom": 55, "cohesive_energy_eV_per_atom": 3.36, "band_gap_eV": 0.0, "states_at_fermi_level_per_eV_per_atom": 0.55, "unenhanced_sommerfeld_coefficient_mJ_per_K2_per_mol_of_atoms": 1.29, "density_g_per_cm3": 7.66, "volume_Å3_per_atom": 22.48, "magnetic_order": "antiferromagnetic", "kind_of_order_is_decided_in_this_method": true, "net_moment_μB_per_formula_unit": 0.0, "formation_energy_with_spin_orbit_eV_per_atom": -0.183, "band_gap_with_spin_orbit_eV": 0.0, "states_at_fermi_level_with_spin_orbit_per_eV_per_atom": 0.56, "dimensions_of_bonding": 3, "is_polar": false, "nearest_neighbours_Å": {"Ni–Te": 2.53, "Ni–Sn": 2.63}, "neighbours": {"Ni1": "6 Te (4 at 2.64 and 2 at 2.66 Å) [NiTe₆ octahedron, angles 84 to 96°]", "Ni2": "6 Te (2 at 2.61 and 4 at 2.62 Å) [NiTe₆ octahedron, angles 83 to 97°]", "Ni3": "5 Te (2 at 2.58 and 3 at 2.60 Å) and 1 Sn at 2.63 Å", "Ni4": "4 Te (1 at 2.53, 1 at 2.56 and 2 at 2.59 Å) and 2 Sn at 2.67 Å [NiTe₄, with angles of 89, 94, 99 and 176°]", "Sn": "3 Ni (1 at 2.63 and 2 at 2.67 Å) and 6 Te (1 at 2.94 and 5 at 3.49 to 3.56 Å) [4 more Te at 3.74 to 3.79 Å]", "Te1": "3 Ni (2 at 2.59 and 1 at 2.66 Å) and 1 Te at 2.90 Å", "Te2": "3 Ni (1 at 2.60 and 2 at 2.62 Å) and 1 Sn at 2.94 Å", "Te3": "3 Ni (1 at 2.53 and 2 at 2.64 Å), 1 Te at 3.00 Å and 2 Sn at 3.56 Å", "Te4": "3 Ni (2 at 2.58 and 1 at 2.61 Å) and 2 Sn at 3.52 Å", "Te5": "3 Ni (1 at 2.56 and 2 at 2.60 Å) and 1 Te at 3.00 Å"}, "shortest_distances_of_other_pairs_Å": {"Ni–Ni": 3.94, "Sn–Sn": 3.94}, "lowest_mixture_of_other_formulas": [{"formula": "NiTe2", "space_group": "P-3m1", "share_of_atoms": 0.556, "formation_energy_eV_per_atom": -0.225, "structure_is_from": "the Materials Project"}, {"formula": "Ni2SnTe2", "space_group": "P6_3/mmc", "share_of_atoms": 0.37, "formation_energy_eV_per_atom": -0.265, "structure_is_by_analogy": true}, {"formula": "SnTe", "space_group": "R3m", "share_of_atoms": 0.074, "formation_energy_eV_per_atom": -0.265, "structure_is_by_analogy": true}], "energy_above_that_mixture_meV_per_atom": 55}, "structure": {"cell": {"a": 6.393, "b": 3.937, "c": 16.075, "beta": 91.13}, "sites": [["Ni", "1a", 0, 0, 0], ["Ni", "1h", 0.5, 0.5, 0.5], ["Ni", "2m", 0.0079, 0, 0.6677], ["Ni", "2n", 0.5008, 0.5, 0.8363], ["Sn", "2m", 0.3584, 0, 0.2603], ["Te", "2m", 0.3677, 0, 0.9256], ["Te", "2m", 0.3637, 0, 0.5917], ["Te", "2n", 0.1382, 0.5, 0.0959], ["Te", "2n", 0.1424, 0.5, 0.4184], ["Te", "2n", 0.1478, 0.5, 0.7585]], "relaxed_in": "r²SCAN", "before_relaxation": {"source": "a calculated one from the Alexandria database", "space_group": "P2/m", "cell": {"a": 6.413, "b": 3.966, "c": 16.104, "beta": 91.09}, "sites": [["Ni", "1a", 0, 0, 0], ["Ni", "1h", 0.5, 0.5, 0.5], ["Ni", "2m", 0.0073, 0, 0.6659], ["Ni", "2n", 0.4962, 0.5, 0.8375], ["Sn", "2m", 0.3579, 0, 0.2585], ["Te", "2m", 0.362, 0, 0.9254], ["Te", "2m", 0.3652, 0, 0.5919], ["Te", "2n", 0.1413, 0.5, 0.0939], ["Te", "2n", 0.1406, 0.5, 0.4212], ["Te", "2n", 0.1443, 0.5, 0.7575]]}}, "notes_on_the_results": {"notes": ["Through its 4 to 6 Te, each Ni shares edges with 0 to 2 Ni and 1 to 4 Sn, and corners with 6 to 8 Ni (Ni–Te–Ni 99 to 126°) and 0 to 6 Sn. Through its 6 Te, Sn shares edges with 6 Ni and 2 Sn, and corners with 6 Ni.", "The relaxed crystal is itself among the listed phases, one from Alexandria.", "Only some starts reach its moments, and DFT often gives such a metal moments that the real one lacks, so this one's may not be real."]}, "run_times": {"relaxation_and_ground_state": ["The learned potential PET-OMat, first guess at the structure, which DFT may not use (18 atoms): 8 s on 4 vCPUs (Intel Xeon).", "r²SCAN single point, 2 runs (18 atoms, 24 k-points, spin-polarised): 25 to 44 s each on 4 vCPUs.", "r²SCAN single point, 17 runs: from 5 s (18 atoms, 96 k-points, light settings) to 2.2 min (36 atoms, 48 k-points, spin-polarised, light settings) on 16 vCPUs, summing to 11 min.", "r²SCAN relaxation, 5 runs (spin-polarised): from 30 s (18 atoms, 96 k-points, 6 steps) to 3.7 min (36 atoms, 48 k-points, 5 steps) on 16 vCPUs, summing to 7.5 min.", "r²SCAN single point with band energies (36 atoms, 120 k-points, bands at 113 k-points, spin-polarised): 4.2 min on 16 vCPUs (Intel Xeon).", "r²SCAN single point with density of states (36 atoms, 30 k-points, 240-point k-mesh for the density of states, spin-polarised): 1.8 min on 16 vCPUs (AMD EPYC).", "r²SCAN+SOC single point with density of states (36 atoms, 30 k-points, 240-point k-mesh for the density of states): 8.0 min on 16 vCPUs (Intel Xeon).", "Together these used 8.8 vCPU-hours."]}}